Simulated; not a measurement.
{"material": "amorphous Zn₀.₉Si₀.₁O₁.₁ on 4H-SiC", "family": "amorphous insulators on GaN and silicon carbide", "design": {"channel": "4H-SiC", "host": "Zn", "guest": "Si", "share": 0.1, "nitrogen": 0}, "what": "one cell of amorphous Zn₀.₉Si₀.₁O₁.₁", "formula": "Zn58O72Si7", "method": "Quenched from the melt with the learned potential PET-MAD, which also gave the vibrations, and relaxed with its cell in r²SCAN (our DFT code). The gap with vibrations is from one snapshot, so its difference from the gap at rest is noisy. A gap is at Γ. It passes over one filled level for every 20 anions, and up to as many empty ones that are spread over fewer than ten atoms. The optical permittivity is from r²SCAN in VASP.", "check_against_measurements": {"summary": "Barriers for holes were compared with 18 photoemission values from three groups, mostly of simple oxides on GaN. A change of insulator within one group's values was 0.63 eV off, against 1.03 eV for predicting no change, but among the metal oxides alone it was hardly better than predicting no change. Barriers for electrons failed the same check (1.6 eV off, no better than no change), and oxynitrides, the interface's own dipole and the other properties are unchecked.", "properties": {"barrier for holes": {"bar": "missed, with an error in a change of 0.63 eV, where 0.5 was allowed and predicting no change gives 1.03", "least_change_taken_as_resolved": "0.65 eV"}}, "failed": {"barrier for electrons": "an error in a change of 1.63 eV, against a bar of 0.50 and 1.60 for predicting no change"}}, "known_limit": "Against 12 measured cases on GaN and SiC, ten of this method's conduction edges were within about 0.8 eV, as often high as low. MgO's was about 3 eV too low, and that of an oxide of Al and Ti 1.5 eV too high. So a change in the barrier for electrons between insulators was no better than predicting none.", "caveats": ["By our own rule, a cell is partly crystallised if its cations' strongest Bragg peak is over half a perfect crystal's. Glassy ones have 0.15 to 0.4 of it, and some lie between.", "The hybrid's gaps of these glasses can miss those of real films by about 2 eV either way. Silica's is 9.9 eV against a measured 8.9 (Afanas'ev and Stesmans, 2000), and MgO's barriers on GaN are 2.3 eV for holes and 0.1 for electrons, against a measured 1.2 and 2.8 (Supardan and colleagues, 2019)."], "quench_ps": 15.6, "partly_crystallised": false, "density_g_cm3": 4.778, "optical_permittivity_zz": 3.611, "gap_ev": {"r2scan": 1.7, "hse06": 2.942, "dielectric_dependent_pbe0": 3.933, "dielectric_dependent_pbe0_with_vibrations": 3.755}, "cations": {"Si": {"anions_around": 4.0, "median_bond_angstrom": 1.636}, "Zn": {"anions_around": 3.966, "median_bond_angstrom": 1.979}}, "largest_force_left_ev_angstrom": 0.035, "structure_from_learned_potential": {"lattice_angstrom": [[12.184, 0.0, 0.0], [0.0, 12.184, 0.0], [0.0, 0.0, 12.184]], "sites_fractional": [["Si", 0.6502, 0.7651, 0.3705], ["O", 0.0347, 0.618, 0.9514], ["O", 0.4966, 0.6333, 0.6557], ["Zn", 0.3802, 0.488, 0.9675], ["O", 0.6704, 0.2729, 0.6308], ["O", 0.0508, 0.6056, 0.1578], ["O", 0.6516, 0.7483, 0.0877], ["O", 0.2388, 0.5795, 0.6602], ["Zn", 0.6077, 0.589, 0.7895], ["Zn", 0.2533, 0.8658, 0.4742], ["O", 0.6303, 0.4788, 0.4729], ["O", 0.9018, 0.4687, 0.0573], ["O", 0.1841, 0.7788, 0.8494], ["O", 0.7372, 0.5605, 0.6953], ["Zn", 0.3893, 0.5293, 0.7021], ["O", 0.1195, 0.0212, 0.2274], ["O", 0.2729, 0.4135, 0.4203], ["Si", 0.7231, 0.2465, 0.7491], ["Zn", 0.8198, 0.0207, 0.654], ["O", 0.3749, 0.8777, 0.8145], ["O", 0.2271, 0.4689, 0.9099], ["O", 0.8214, 0.7905, 0.8698], ["Zn", 0.842, 0.7873, 0.5175], ["Si", 0.0945, 0.1754, 0.5607], ["Zn", 0.7154, 0.6891, 0.9499], ["Zn", 0.5772, 0.3982, 0.9152], ["Zn", 0.4798, 0.1951, 0.8403], ["Zn", 0.5177, 0.0771, 0.1095], ["O", 0.0751, 0.5665, 0.4486], ["Zn", 0.8349, 0.9011, 0.2506], ["Zn", 0.9548, 0.3314, 0.6837], ["O", 0.0429, 0.395, 0.2915], ["Zn", 0.9031, 0.828, 0.9978], ["O", 0.2515, 0.7615, 0.1267], ["Zn", 0.5211, 0.7613, 0.1726], ["O", 0.0305, 0.1881, 0.6797], ["Zn", 0.4357, 0.0023, 0.635], ["Zn", 0.685, 0.852, 0.7823], ["O", 0.5917, 0.7378, 0.8439], ["Si", 0.234, 0.0921, 0.2251], ["Zn", 0.0443, 0.9245, 0.5828], ["O", 0.8825, 0.4145, 0.553], ["Zn", 0.1052, 0.5492, 0.2891], ["Zn", 0.6193, 0.5109, 0.3207], ["Zn", 0.8226, 0.4804, 0.824], ["Zn", 0.0337, 0.0533, 0.8063], ["Zn", 0.1664, 0.313, 0.36], ["O", 0.7294, 0.0499, 0.5188], ["O", 0.3439, 0.4467, 0.1178], ["O", 0.5401, 0.8957, 0.6539], ["Zn", 0.4064, 0.2759, 0.5977], ["Zn", 0.1881, 0.7153, 0.7067], ["Zn", 0.2866, 0.3459, 0.8254], ["O", 0.9577, 0.9548, 0.7099], ["O", 0.5884, 0.8852, 0.3812], ["O", 0.4164, 0.1391, 0.706], ["O", 0.6372, 0.9516, 0.8955], ["Zn", 0.0242, 0.9898, 0.3535], ["O", 0.8416, 0.2388, 0.1577], ["O", 0.7099, 0.526, 0.9234], ["Zn", 0.742, 0.469, 0.0776], ["Zn", 0.2555, 0.1264, 0.7387], ["Zn", 0.2136, 0.5121, 0.5235], ["O", 0.9439, 0.7032, 0.6153], ["O", 0.8241, 0.3245, 0.7801], ["O", 0.6883, 0.7315, 0.4944], ["O", 0.5287, 0.2055, 0.1999], ["Zn", 0.7565, 0.6677, 0.1865], ["Zn", 0.3256, 0.1772, 0.9902], ["Zn", 0.3336, 0.9004, 0.1062], ["Zn", 0.6912, 0.0984, 0.9097], ["Zn", 0.4731, 0.3479, 0.1342], ["O", 0.3653, 0.9725, 0.4842], ["Zn", 0.6305, 0.5957, 0.5724], ["Zn", 0.7332, 0.3715, 0.5101], ["O", 0.7698, 0.7777, 0.3078], ["O", 0.8625, 0.679, 0.0669], ["O", 0.0406, 0.8465, 0.0553], ["Si", 0.2708, 0.7346, 0.2574], ["O", 0.4689, 0.1996, 0.4782], ["O", 0.3422, 0.0103, 0.2317], ["O", 0.2428, 0.1758, 0.3296], ["O", 0.6176, 0.3693, 0.0651], ["O", 0.1869, 0.986, 0.7722], ["O", 0.7692, 0.8666, 0.6469], ["O", 0.6811, 0.0975, 0.0649], ["O", 0.4964, 0.9118, 0.0898], ["Zn", 0.1349, 0.7293, 0.0198], ["O", 0.6922, 0.2478, 0.4004], ["Zn", 0.8497, 0.0896, 0.1171], ["Zn", 0.785, 0.1272, 0.3772], ["Zn", 0.6189, 0.1629, 0.5278], ["Zn", 0.6718, 0.9065, 0.048], ["O", 0.2616, 0.6043, 0.2821], ["O", 0.0767, 0.3357, 0.0577], ["Zn", 0.2033, 0.4098, 0.0703], ["O", 0.9702, 0.8563, 0.4443], ["O", 0.4533, 0.0894, 0.9585], ["O", 0.3499, 0.3784, 0.6876], ["O", 0.0124, 0.0815, 0.9595], ["Si", 0.9619, 0.5879, 0.0617], ["Zn", 0.9025, 0.7976, 0.738], ["O", 0.8238, 0.9334, 0.0974], ["Zn", 0.3222, 0.1254, 0.4554], ["O", 0.8808, 0.0421, 0.2959], ["O", 0.0626, 0.0608, 0.4974], ["O", 0.6281, 0.2572, 0.8453], ["O", 0.1934, 0.7955, 0.349], ["Zn", 0.6456, 0.909, 0.5404], ["O", 0.2297, 0.1568, 0.1093], ["O", 0.4121, 0.3111, 0.9381], ["O", 0.4944, 0.4147, 0.2859], ["Si", 0.2461, 0.8979, 0.8551], ["Zn", 0.9548, 0.3496, 0.159], ["O", 0.0684, 0.2826, 0.4883], ["O", 0.2471, 0.9485, 0.9792], ["Zn", 0.0592, 0.7209, 0.4757], ["O", 0.5803, 0.6753, 0.3048], ["O", 0.7412, 0.5194, 0.2255], ["Zn", 0.9831, 0.4197, 0.4363], ["O", 0.3955, 0.7857, 0.2712], ["Zn", 0.0949, 0.2096, 0.9788], ["Zn", 0.3539, 0.4783, 0.2981], ["Zn", 0.4773, 0.7707, 0.7321], ["Zn", 0.5373, 0.2748, 0.3469], ["Zn", 0.0911, 0.5112, 0.85], ["Zn", 0.0975, 0.9871, 0.0604], ["O", 0.4793, 0.5111, 0.8521], ["Zn", 0.8876, 0.5579, 0.6322], ["Zn", 0.6842, 0.2443, 0.1389], ["O", 0.1576, 0.8098, 0.5825], ["O", 0.9745, 0.4778, 0.7556], ["O", 0.2283, 0.1675, 0.5836], ["O", 0.7612, 0.1185, 0.7651], ["Zn", 0.4811, 0.9357, 0.9192], ["O", 0.2153, 0.2092, 0.8676], ["Zn", 0.4362, 0.9255, 0.3419]]}, "structure_after_r2scan": {"lattice_angstrom": [[11.949, 0.106, -0.096], [0.106, 12.565, 0.079], [-0.096, 0.079, 11.901]], "sites_fractional": [["Si", 0.6517, 0.7575, 0.3772], ["O", 0.0447, 0.6331, 0.9386], ["O", 0.4771, 0.627, 0.6371], ["Zn", 0.3741, 0.4755, 0.9639], ["O", 0.6817, 0.2734, 0.6377], ["O", 0.0958, 0.5501, 0.1322], ["O", 0.6595, 0.7306, 0.0833], ["O", 0.2055, 0.571, 0.6692], ["Zn", 0.5964, 0.5845, 0.7785], ["Zn", 0.2559, 0.8805, 0.4853], ["O", 0.6168, 0.4737, 0.4732], ["O", 0.9102, 0.4785, 0.032], ["O", 0.1857, 0.7733, 0.8226], ["O", 0.726, 0.5584, 0.6886], ["Zn", 0.374, 0.5242, 0.695], ["O", 0.1199, 0.0169, 0.2561], ["O", 0.2324, 0.4331, 0.3913], ["Si", 0.7294, 0.2473, 0.7625], ["Zn", 0.826, 0.02, 0.6633], ["O", 0.3443, 0.8701, 0.708], ["O", 0.2176, 0.4602, 0.9075], ["O", 0.8175, 0.7768, 0.8888], ["Zn", 0.8575, 0.7845, 0.5294], ["Si", 0.0889, 0.1803, 0.5541], ["Zn", 0.6968, 0.6843, 0.9346], ["Zn", 0.5776, 0.3988, 0.9072], ["Zn", 0.482, 0.1913, 0.8478], ["Zn", 0.533, 0.0758, 0.1219], ["O", 0.07, 0.6015, 0.4375], ["Zn", 0.8436, 0.9045, 0.2791], ["Zn", 0.9549, 0.3415, 0.6957], ["O", 0.0163, 0.4083, 0.2916], ["Zn", 0.9055, 0.814, 0.0186], ["O", 0.2291, 0.7842, 0.1218], ["Zn", 0.534, 0.7532, 0.1752], ["O", 0.0364, 0.2148, 0.6721], ["Zn", 0.4295, 0.9968, 0.6444], ["Zn", 0.6729, 0.8496, 0.7742], ["O", 0.5773, 0.7337, 0.8263], ["Si", 0.2351, 0.0823, 0.227], ["Zn", 0.0769, 0.9484, 0.6449], ["O", 0.884, 0.4221, 0.5611], ["Zn", 0.1124, 0.5429, 0.2944], ["Zn", 0.6177, 0.5115, 0.3185], ["Zn", 0.8441, 0.4685, 0.8663], ["Zn", 0.0213, 0.9955, 0.8813], ["Zn", 0.1496, 0.3101, 0.3295], ["O", 0.7397, 0.0511, 0.5275], ["O", 0.3376, 0.4433, 0.1167], ["O", 0.553, 0.9011, 0.6569], ["Zn", 0.4077, 0.267, 0.6104], ["Zn", 0.1278, 0.7081, 0.6736], ["Zn", 0.2731, 0.3378, 0.8248], ["O", 0.954, 0.9515, 0.7458], ["O", 0.5843, 0.8709, 0.3988], ["O", 0.407, 0.1337, 0.7158], ["O", 0.6428, 0.9407, 0.9022], ["Zn", 0.009, 0.0067, 0.382], ["O", 0.8373, 0.247, 0.1741], ["O", 0.7052, 0.5262, 0.9238], ["Zn", 0.7275, 0.4827, 0.081], ["Zn", 0.238, 0.1298, 0.7402], ["Zn", 0.1886, 0.5192, 0.5175], ["O", 0.9576, 0.7022, 0.6447], ["O", 0.8291, 0.323, 0.8027], ["O", 0.71, 0.7159, 0.4938], ["O", 0.5324, 0.2078, 0.2025], ["Zn", 0.779, 0.6667, 0.1911], ["Zn", 0.3231, 0.1756, 0.9945], ["Zn", 0.3474, 0.899, 0.1038], ["Zn", 0.7047, 0.0797, 0.9138], ["Zn", 0.4658, 0.3437, 0.1344], ["O", 0.3682, 0.9818, 0.4806], ["Zn", 0.6237, 0.5955, 0.562], ["Zn", 0.7293, 0.3821, 0.527], ["O", 0.752, 0.7845, 0.2915], ["O", 0.9179, 0.6806, 0.1098], ["O", 0.0514, 0.8795, 0.9945], ["Si", 0.2704, 0.7443, 0.2492], ["O", 0.4769, 0.2051, 0.4834], ["O", 0.3473, 0.0058, 0.2329], ["O", 0.2502, 0.1819, 0.312], ["O", 0.6127, 0.3756, 0.0643], ["O", 0.1794, 0.9855, 0.7843], ["O", 0.7794, 0.8647, 0.6496], ["O", 0.697, 0.1025, 0.068], ["O", 0.5218, 0.9164, 0.1086], ["Zn", 0.1449, 0.7491, 0.9841], ["O", 0.7025, 0.264, 0.4038], ["Zn", 0.859, 0.0883, 0.1175], ["Zn", 0.8085, 0.1853, 0.3276], ["Zn", 0.6408, 0.1679, 0.5241], ["Zn", 0.6844, 0.8891, 0.0597], ["O", 0.2689, 0.6192, 0.2724], ["O", 0.0933, 0.3087, 0.1033], ["Zn", 0.1806, 0.4282, 0.0689], ["O", 0.9456, 0.8573, 0.4113], ["O", 0.458, 0.09, 0.9708], ["O", 0.3374, 0.3756, 0.6834], ["O", 0.9864, 0.088, 0.007], ["Si", 0.9892, 0.5837, 0.0532], ["Zn", 0.8994, 0.798, 0.7576], ["O", 0.835, 0.9212, 0.1137], ["Zn", 0.3321, 0.1338, 0.4489], ["O", 0.88, 0.0558, 0.291], ["O", 0.0541, 0.056, 0.5266], ["O", 0.626, 0.2593, 0.8507], ["O", 0.2046, 0.8057, 0.3499], ["Zn", 0.6553, 0.9236, 0.5386], ["O", 0.2193, 0.1077, 0.0931], ["O", 0.4043, 0.3038, 0.9409], ["O", 0.4916, 0.417, 0.2844], ["Si", 0.2614, 0.8797, 0.8141], ["Zn", 0.9471, 0.357, 0.1528], ["O", 0.0497, 0.2561, 0.45], ["O", 0.3338, 0.8946, 0.9313], ["Zn", 0.067, 0.7518, 0.4288], ["O", 0.574, 0.6707, 0.3171], ["O", 0.749, 0.5232, 0.2287], ["Zn", 0.9587, 0.4017, 0.4315], ["O", 0.3973, 0.7938, 0.2498], ["Zn", 0.0925, 0.201, 0.9977], ["Zn", 0.3486, 0.4849, 0.286], ["Zn", 0.4719, 0.7676, 0.6961], ["Zn", 0.5428, 0.285, 0.3518], ["Zn", 0.1107, 0.5366, 0.8175], ["Zn", 0.0696, 0.98, 0.1091], ["O", 0.4717, 0.5052, 0.8446], ["Zn", 0.8808, 0.5634, 0.6501], ["Zn", 0.6811, 0.2486, 0.1244], ["O", 0.1384, 0.8272, 0.5692], ["O", 0.972, 0.4815, 0.7666], ["O", 0.2267, 0.1713, 0.5741], ["O", 0.7676, 0.1212, 0.7756], ["Zn", 0.4872, 0.9411, 0.9298], ["O", 0.2024, 0.206, 0.8748], ["Zn", 0.4401, 0.9209, 0.3428]]}, "run_times": ["r²SCAN and HSE06 on the channel's crystal in our DFT code (8 atoms): 8 s on 16 vCPUs (Intel Xeon).", "melt, quench and vibrations of the glass with PET-MAD, 6 runs (137 atoms): 2,350 to 3,089 s each on 4 vCPUs (AMD EPYC).", "r²SCAN relaxation of the glass in our DFT code, 6 runs (137 atoms): 147 to 1,502 s each on 16 vCPUs (AMD EPYC, Intel Xeon).", "levels of the glass in our DFT code, once with HSE06 and twice with dielectric-dependent PBE0, 6 runs (137 atoms): 474 to 1,198 s each on 16 vCPUs (AMD EPYC, Intel Xeon).", "melt and quench of the insulator on the channel with PET-MAD, 10 runs (308 atoms): 936 to 1,914 s each on 16 vCPUs (AMD EPYC, Intel Xeon).", "r²SCAN relaxation of the stack in our DFT code, 10 runs (404 atoms): 224 to 579 s each on 16 vCPUs (AMD EPYC, Intel Xeon)."]}